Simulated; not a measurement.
{"formula": "ScVO2Br2", "space_group": "Pmm2", "property": "effective masses", "method": {"name": "r²SCAN+U+rVV10 without spin–orbit coupling or phonons, as the bare bands' conductivity masses, averaged over each edge's carriers at 300 K", "program": "The DFT code and BoltzTraP2 26.3.1"}, "notes": ["The layers lie in the ab plane.", "A carrier's mass is the harmonic mean over directions.", "The distance to the next band is the least at one k-point, among the states within 0.1 eV of the edge.", "The moments are held in their order, which a real crystal may have lost at 300 K. Another order, even of nearly the same energy, can halve or double a heavy mass.", "Values are capped at 50 mₑ. A heavier mass is only rough, and the interpolation's noise can make it far too light.", "These masses can depend strongly on the U, and with the same U two codes differed by a quarter in one of our tests. Real carriers in such a crystal may hop as small polarons, which are left out.", "The remaining notes are on the crystal's structure and ground state.", "In our tests on oxides, the gap in r²SCAN with a U missed measured ones by 0.5 eV on average, and was about as often too wide as too narrow.", "r²SCAN+U+rVV10 can choose the wrong magnetic order, or give one to a crystal that really has none."], "caution": "Some of these results are doubtful; see the notes after them.", "structure": {"cell": {"a": 3.494, "b": 3.847, "c": 8.521}, "sites": [["Sc", "1a", 0, 0, 0], ["V", "1d", 0.5, 0.5, 0.2135], ["O", "1b", 0, 0.5, 0.0749], ["O", "1c", 0.5, 0, 0.1456], ["Br", "1b", 0, 0.5, 0.4289], ["Br", "1c", 0.5, 0, 0.7668]], "relaxed_in": "r²SCAN+U+rVV10 (U = 1 eV on V)", "starting_structure": "a calculated one from the Open Quantum Materials Database"}, "values": {"electron_mass_mₑ": 3.7, "electron_masses_by_direction_mₑ": {"along a": 2.4, "along b": 2.6, "along c": "over 50"}, "electron_mass_within_layers_mₑ": 2.5, "electron_density_of_states_mass_mₑ": 5.0, "effective_density_of_conduction_states_at_300_K_per_cm3": 2.8e+20, "distance_to_the_next_conduction_band_of_its_spin_eV": 0.91, "hole_mass_mₑ": 3.2, "hole_masses_by_direction_mₑ": {"along a": 1.9, "along b": 2.5, "along c": "over 50"}, "hole_mass_within_layers_mₑ": 2.1, "hole_density_of_states_mass_mₑ": 4.0, "effective_density_of_valence_states_at_300_K_per_cm3": 2e+20, "distance_to_the_next_valence_band_of_its_spin_eV": 0.45}, "ground_state": {"method": "r²SCAN+U+rVV10", "program": "dft", "energy_above_hull_meV_per_atom": 16, "magnetic_order": "antiferromagnetic"}, "notes_on_the_results": {"notes": ["Electrons: 2.40 mₑ along a, 2.59 along b and 23000 along c, with a harmonic mean of 3.73. Within the layers the mass runs from 2.40 mₑ along a to 2.59 along b, with a harmonic mean of 2.49. Their density-of-states mass, with all bands and valleys, is 5.03 mₑ. At the edge's own wavevector, the next band of its spin lies 0.94 eV higher. Among the states within 0.1 eV of the edge, that vertical distance falls to about 0.91 eV.", "Holes: 1.92 mₑ along a, 2.46 along b and 260 along c, with a harmonic mean of 3.22. Within the layers the mass runs from 1.92 mₑ along a to 2.46 along b, with a harmonic mean of 2.15. Their density-of-states mass, with all bands and valleys, is 4.01 mₑ. At the edge's own wavevector, the next band of its spin lies 0.64 eV lower. Among the states within 0.1 eV of the edge, that vertical distance falls to about 0.45 eV.", "The gap of these bands, 1.26 eV, is well under HSE06's, 2.65, but HSE06 can overstate the gaps of such compounds, so either may be the nearer.", "The magnetic cell is twice as large as the crystal's primitive cell. That folds the bands, so the next band can be the same one, brought from another wavevector."], "on_the_method": {"known_error": "We have no test on magnets or on bands as narrow as its electrons' and holes', whose masses depend strongly on the functional and the U, and whose real carriers often hop as small polarons."}}, "run_times": {"this_property": ["r²SCAN+U+rVV10 single point with band energies, 6 runs (12 atoms, 192 k-points, spin-polarised): from 12 s (bands at 1 k-point) to 62 s (bands at 320 k-points) on 16 vCPUs, summing to 3.5 min.", "BoltzTraP2, band interpolation and Boltzmann transport (12 atoms, 6 bands, 189 irreducible k-points): 3 s on 4 vCPUs (AMD EPYC).", "Together these used 57 vCPU-minutes."]}}